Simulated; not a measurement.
{"step": "Ir(MeCp)(cod)* → Ir(cod)* + (MeCp)*", "covered_by": "(MeCp)*, 2 in the cell, or 1.2 a nm²", "abbreviations": {"MeCp": "methylcyclopentadienyl, C6H7", "cod": "1,5-cyclooctadiene, C8H12"}, "face": "Ir(111)", "about": "Part of a network of reactions for the thermal atomic layer deposition of Ir on itself. The slab was cut from the crystal at rev-vdW-DF2's lattice (a = 3.859 Å), and is 11.1 Å thick, with its lowest 67% of atoms held. In rev-vdW-DF2's tests of this slab with Cl, CO and an adatom, a finer k-mesh than the energies' moved an energy of adsorption by up to 0.02 eV (1.0%), a wider cell (where the site was the same) by 0.05 eV (2.3%), and more held layers by 0.06 eV (2.9%), where the percentages are of those energies' mean size.", "method": "Plane-wave PAW DFT in our DFT code. rev-vdW-DF2 made the structures and vibrations, from starts that learned potentials proposed, and r²SCAN+rVV10, optB88-vdW and RPBE are single points on those structures. optB88-vdW is close kin to rev-vdW-DF2, so their agreement shows little. RPBE has no dispersion, so it binds large fragments too weakly, to the slab and to each other. A star marks what is adsorbed. Energies are electronic, with no zero-point energy unless they say so. PET-MAD ran with D3 dispersion. The slab is Ir150, with its lowest 100 atoms held, in a cell of 1.61 nm² by 32.5 Å, with a dipole correction. Its k-mesh is 2×2 shifted for structures and 3×3 shifted for energies, which are extrapolated from a Gaussian smearing of 0.2 eV. Each energy had a search for lower electronic states. rev-vdW-DF2's also tested for a magnet, and the other methods have spin only where it found one. In a bond or a structure the slab's atoms are marked (s) and the layer's (l), and z is from the slab's highest atom under the layer alone. Atoms count as bonded within 1.22 times the sum of their covalent radii plus 0.1 Å, and hollows of different stacking aren't told apart. Wavenumbers are with the slab held still, so by the reduced mass the stretch of a bond to one of its atoms is too low, by up to about half where that atom is much the lighter. The layer is held still too, so the stretch of a heavy atom's bond to one of its light atoms can be several times too low. The layer's copies are spectators, and whatever the equation names is added to them. Every structure has that same count, which stay whole on the slab but are arranged anew, and its energy is taken against the layer alone, as its own search arranged it, which needn't be the lowest way. What is added can squeeze the spectators into the rest of a small cell, which can cost more than on a wide face at this coverage. Only a metal atom that is added, bare or in a complex, may bond to spectators, and not if one of its ligands is their like. Any other bond to one counts as another species, and so as another step. Whether such a layer would form, or last at a process's temperature, isn't tested here. Each reactant and product is at its lowest found, in a cell of its own with the whole layer. But Ir(MeCp)(cod)* was sought by landing the free molecule, so a lower form may lie behind a barrier. A path may pass through such a form, and the values still count from the given one.", "the_layer_alone_in_rev-vdW-DF2": {"copies_by_their_bonds": {"C to 1 Ir (×5)": 2}}, "search": "The learned potential PET-MAD began 32 scans, tried tops in 112 further arrangements of the spectators, and refined the lowest. DFT tried 4 of its lowest paths, and a lower one may exist. Moves between sites, of the spectators too, are taken to be faster than the step.", "known_errors": ["Against 15 barriers of small molecules on Ru, Rh, Ir and NiAl, derived from measurements (three are those of functionals that match molecular beams, one of them RPBE), the mean absolute error was 0.41 eV (46% of the mean size) in rev-vdW-DF2, 0.50 (55%) in r²SCAN+rVV10, 0.35 (39%) in optB88-vdW and 0.16 (18%) in RPBE. On average rev-vdW-DF2 put the 7 from the gas 0.56 eV (77%) too low, the 5 splittings on the surface 0.29 eV (31%) too low and the 3 recombinations 0.28 eV (22%) too high. In rev-vdW-DF2, 29 differences between them of over 0.2 eV (0.87 on average) were 58% off, and 86% had the right sign. So rev-vdW-DF2 missed our pass mark (0.2 eV and 25%, with differences under 50% off and 85% right in sign). RPBE met it. Trends between faces are barely tested. No measured case had a halogen, a precursor or a large ligand, or was on Mo or a silicide.", "In all 26 whole reactions that were checked against tabulated enthalpies (of metal halides, carbonyls and RuO₄), all four methods put the way from the gaseous precursor to the film too far uphill, by a mean 1.6 to 1.9 eV a molecule (47% to 57% of the mean size). Their spread doesn't show this error, and how it's shared among the steps is unknown.", "That check is of clean faces. Among spectators only two values were checked, water's binding among O on Ru and CO's barrier to burning among O on Rh (with 0.44 of a layer, against the measured 0.5), and the mean absolute error was 0.18 eV (20% of the mean size) in rev-vdW-DF2, 0.33 (37%) in r²SCAN+rVV10, 0.18 (21%) in optB88-vdW and 0.27 (30%) in RPBE. These are too few for a pass.", "A lower arrangement may exist. A fragment that is no step's reactant has seldom had such a start.", "Of 161 random states and tops on covered faces, a search twice as long from another seed found one lower by over 0.1 eV for 29 (18%), by 1.12 eV at most, and only a higher one for 25. It found one for 1 of the 2 that had none.", "In 14 random cases with no spin in the narrower cells, VASP's r²SCAN+rVV10 gave the saddles' heights over their two ends within 0.008 eV of this program's on average (1.0% of their mean size), and 0.04 eV at worst."], "outcome": "On the lowest proposed path DFT couldn't converge this step's saddle, so the barrier is only an estimate, which may be too high or too low. The top is no stationary point: DFT relaxed it with its reacting coordinates held where PET-MAD's path was highest, and with springs on any other bond within the adsorbate that was about to part. ", "top_above_the_reactants_eV": {"clean": {"r²SCAN+rVV10": 0.91, "optB88-vdW": 0.83, "RPBE": 1.23}}, "top_above_the_free_molecule_eV": {"clean": {"r²SCAN+rVV10": -0.73, "optB88-vdW": -0.53, "RPBE": 1.68}}, "in_rev-vdW-DF2": {"apart": {"Ir(MeCp)(cod)*": "no bond to the slab"}, "at_the_top": {"bonds_to_the_slab_Å": {"C7–Ir(s)": [2.13], "C9–Ir(s)": [2.12]}, "own_bonds_Å": {"C2–C6": 1.48, "Ir1–C7": 2.41, "C6–C7": 1.5, "C7–H8": 1.16, "Ir1–C9": 2.17, "C7–C9": 1.53, "Ir1–H10": 1.87, "C9–H10": 1.27, "Ir1–C11": 2.49, "C9–C11": 1.43, "C6–C13": 1.37, "C11–C13": 1.45, "Ir1–C15": 2.12, "Ir1–C17": 2.15, "C15–C17": 1.44, "C17–C19": 1.52, "C19–C22": 1.54, "Ir1–C25": 2.12, "C22–C25": 1.52, "Ir1–C27": 2.15, "C25–C27": 1.43, "C27–C29": 1.52, "C15–C32": 1.51, "C29–C32": 1.53}, "bader_charge_e": 0.11, "bader_charges_e": {"Ir1": 0.48, "C2": 0.02, "C6": -0.01, "C7": -0.2, "C9": -0.23, "C11": -0.07, "C13": -0.02, "C15": -0.08, "C17": -0.09, "C19": 0.05, "C22": 0.05, "C25": -0.07, "C27": -0.09, "C29": 0.05, "C32": 0.05}, "work_function_eV": {"the_layer_alone": 4.43, "with_it": 3.63}, "wavenumbers_cm-1": "32 38 46 57 60 68 81 101 125 166 177 185 206 232 253 258 281 315 361 375 385 392 475 480 497 546 568 597 622 673 687 691 701 734 774 798 800 818 823 832 834 864 878 883 912 935 955 961 982 985 991 996 1010 1018 1056 1069 1100 1139 1143 1157 1166 1192 1214 1217 1227 1275 1276 1281 1310 1313 1327 1341 1348 1353 1398 1401 1414 1419 1424 1432 1435 1460 1505 1539 2415 2851 2877 2901 2904 2913 2915 2936 2953 2957 2972 2973 2985 2993 3005 3006 3092 3107", "to_the_nearest_spectators_Å": ["H5–H(l) 2.12", "H33–H(l) 2.16"]}}, "notes": ["Ir(MeCp)(cod)* is bound differently on the clean face (C to 1 Ir), so the two faces' values are of unlike states.", "On the clean face, the saddle's mode hardly changes the reacting Ir–C distance, so it's mainly another motion, such as a turn, a slide or an approach to the slab.", "The two faces' tops are bound in unlike ways, so their difference includes a change of path.", "In RPBE the reactant lies above the free molecule at this structure, so barriers and rates from that state mean little there."], "doubts": ["The barrier to getting through the layer from the gas has no estimate here, and may be what limits this step."], "run_times": ["a search for a fragment's layers with the learned potential PET-MAD (241 atoms): 2,875 s on 16 vCPUs (AMD EPYC).", "anneals by molecular dynamics, and relaxations with a learned potential, and not DFT (176 atoms): 143 s on one shared H100.", "relaxations with a learned potential, and not DFT (176 atoms): 1 s on one shared H100.", "rev-vdW-DF2 relaxation of a slab in our DFT code, 4 runs (176 atoms): 231 to 482 s each on 16 vCPUs (AMD EPYC).", "a run of our DFT code that needed more memory, 2 runs (176 atoms): 239 to 339 s each on 16 vCPUs (AMD EPYC).", "rev-vdW-DF2 single point on a slab in our DFT code, with a search for lower electronic states, 3 runs (176 to 210 atoms): 678 to 1,144 s each on 32 vCPUs (AMD EPYC, Intel Xeon).", "a search for a fragment's poses with the learned potential PET-MAD (184 atoms): 1,918 s on 16 vCPUs (AMD EPYC).", "a search for a step's saddles with the learned potential PET-MAD, 2 runs (184 to 210 atoms): 6,908 to 7,060 s each on 16 vCPUs (AMD EPYC).", "a search for a fragment's poses among spectators with the learned potential PET-MAD (210 atoms): 1,465 s on 16 vCPUs (Intel Xeon).", "rev-vdW-DF2 search for a saddle and its ends in our DFT code, with the learned potential PET-MAD choosing the steps (210 atoms): 37,507 s on 16 vCPUs (AMD EPYC).", "r²SCAN+rVV10 single point on a slab in our DFT code, with a search for lower electronic states (176 atoms): 937 s on 16 vCPUs (AMD EPYC).", "optB88-vdW single point on a slab in our DFT code, with a search for lower electronic states (176 atoms): 456 s on 16 vCPUs (AMD EPYC).", "RPBE single point on a slab in our DFT code, with a search for lower electronic states (176 atoms): 268 s on 16 vCPUs (AMD EPYC).", "rev-vdW-DF2 single point on a slab in our DFT code, with a search for lower electronic states (176 atoms): 311 s on 16 vCPUs (Intel Xeon).", "r²SCAN+rVV10 single point on a slab in our DFT code, with a search for lower electronic states (210 atoms): 427 s on 32 vCPUs (AMD EPYC).", "optB88-vdW single point on a slab in our DFT code, with a search for lower electronic states (210 atoms): 201 s on 32 vCPUs (AMD EPYC).", "RPBE single point on a slab in our DFT code, with a search for lower electronic states (210 atoms): 162 s on 32 vCPUs (AMD EPYC).", "rev-vdW-DF2 force constants of an adsorbate by finite differences in our DFT code, 6 runs (210 atoms): 2,317 to 7,878 s each on 16 vCPUs (Intel Xeon)."]}